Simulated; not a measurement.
{"formula": "Sr2Te3O8", "space_group": "C2/c", "property": "Seebeck coefficient against doping and temperature", "of": {"carriers": "holes"}, "method": {"name": "Boltzmann equation at a constant relaxation time, on r²SCAN's bands with spin–orbit coupling", "program": "The DFT code and BoltzTraP2 26.3.1", "known_error": "In our only tests with gaps over 1 eV in r²SCAN, on three oxides and TiCoSb, whose gaps reach 2.2 eV, it fell short of all 14 measured coefficients, typically by a third. Our checks add no k-points between the lines that a note describes, so a value can occasionally be off by several times what they show, above all where many bands cross near an edge, as in a supercell."}, "notes": ["Each mass is that of one parabolic band with as many holes and the same conductivity or Seebeck coefficient.", "The values without an axis are for grains of all orientations side by side. In so low a symmetry the axes are the conductivity's principal ones, which are found anew at each doping and temperature.", "While one sign of carrier conducts, the coefficient depends on how the relaxation time changes with energy, and not on its length. The second set of values has scattering in proportion to the density of states, which in doped crystals missed measurements by more, nearly always falling short, and sometimes had the wrong sign.", "Doping only moves the Fermi level in the static crystal's bands, which is crude at 10²¹ per cm³. Phonon drag and polarons are left out, and whether the crystal can be so doped or so heated isn't calculated.", "The remaining notes are on the crystal's structure and ground state.", "The gap in r²SCAN is typically 20 to 30% too narrow, by our tests."], "caution": "Some of these results are doubtful; see the notes after them.", "values": {"net_doping_per_cm3": [1e+18, 1e+19, 1e+20, 1e+21], "seebeck_coefficient_microvolt_per_K": {"300 K": [777, 579, 379, 172], "600 K": [788, 589, 390, 184], "900 K": [815, 617, 418, 218]}, "seebeck_coefficient_with_scattering_by_density_of_states_microvolt_per_K": {"300 K": [806, 608, 409, 204], "600 K": [811, 612, 413, 207], "900 K": [832, 634, 435, 234]}, "seebeck_coefficient_by_axis_microvolt_per_K": {"best conducting": {"300 K": [779, 581, 381, 175], "600 K": [788, 590, 390, 184], "900 K": [812, 614, 415, 215]}, "second": {"300 K": [776, 578, 379, 171], "600 K": [779, 581, 382, 173], "900 K": [788, 589, 390, 184]}, "third": {"300 K": [766, 568, 369, 161], "600 K": [814, 616, 418, 221], "900 K": [892, 694, 496, 304]}}, "conductivity_over_relaxation_time_1e18_per_ohm_m_s": {"300 K": [0.0018, 0.018, 0.18, 1.6], "600 K": [0.0012, 0.012, 0.12, 1.1], "900 K": [0.00091, 0.0091, 0.09, 0.83]}, "conductivity_over_relaxation_time_by_axis_1e18_per_ohm_m_s": {"best conducting": {"300 K": [0.0032, 0.032, 0.32, 3.0], "600 K": [0.0021, 0.021, 0.21, 1.9], "900 K": [0.0016, 0.016, 0.16, 1.5]}, "second": {"300 K": [0.0017, 0.017, 0.16, 1.5], "600 K": [0.0011, 0.011, 0.1, 0.95], "900 K": [0.00075, 0.0075, 0.075, 0.68]}, "third": {"300 K": [0.0005, 0.005, 0.05, 0.44], "600 K": [0.00033, 0.0033, 0.033, 0.3], "900 K": [0.00033, 0.0033, 0.033, 0.32]}}, "fermi_level_below_the_valence_band_top_eV": {"300 K": [-0.2, -0.14, -0.08, -0.01], "600 K": [-0.42, -0.3, -0.18, -0.06], "900 K": [-0.65, -0.47, -0.3, -0.11]}, "conductivity_mass_in_electron_masses": {"300 K": [16, 16, 16, 17], "600 K": [24, 24, 24, 27], "900 K": [31, 31, 31, 34]}, "seebeck_mass_in_electron_masses": {"300 K": [9.0, 9.0, 8.9, 7.5], "600 K": [4.9, 4.9, 4.8, 4.2], "900 K": [4.0, 4.0, 4.0, 3.7]}, "highest_power_factor_over_relaxation_time_1e10_W_per_m_K2_s": {"300 K": 5.0, "600 K": 3.7, "900 K": 4.0}, "doping_at_that_power_factor_per_cm3": {"300 K": 8e+20, "600 K": 8e+20, "900 K": 1e+21}, "seebeck_coefficient_at_that_power_factor_microvolt_per_K": {"300 K": 198, "600 K": 206, "900 K": 218}, "gap_of_these_bands_eV": 4.16}, "structure": {"cell": {"a": 14.113, "b": 6.149, "c": 13.058, "beta": 95.86}, "sites": [["Sr", "8f", 0.224, 0.1751, 0.3521], ["Te", "4e", 0, 0.8913, 0.25], ["Te", "8f", 0.1394, 0.1481, 0.0737], ["O", "8f", 0.0568, 0.076, 0.3501], ["O", "8f", 0.1241, 0.0874, 0.6687], ["O", "8f", 0.1951, 0.3312, 0.1753], ["O", "8f", 0.2454, 0.0065, 0.0302]], "relaxed_in": "r²SCAN", "starting_structure": "a guess, made by putting other elements into another crystal's structure, and relaxing or resizing it with learned potentials"}, "ground_state": {"method": "r²SCAN", "program": "dft", "energy_above_hull_meV_per_atom": 40, "magnetic_order": "none"}, "notes_on_the_results": {"notes": ["The holes are so heavy that they may hop rather than move in bands, which the calculation assumes.", "The bands have a gap of 4.16 eV, against a gap of 4.18 eV without spin–orbit coupling.", "The sums count the calculated bands' states within 1.2 eV of the band edges, with BoltzTraP2's limit on the Fermi function's argument (fd._FD_XMAX) set to 60. For the second set, our script finds the mean squared velocity at each energy in bins of 0.005 meV, on up to eight randomly shifted k-meshes.", "BoltzTraP2 interpolated the bands from 1,343 k-points that symmetry leaves distinct, and misses further points near the edges by about 1 meV. The crystal's lattice planes lie up to 13.0 Å apart, so each k-point near a band edge was put on a line of 16 across the zone, at right angles to those planes. As a check, the sums were repeated with lines of half as many, and with a Fourier series that is smoother from one line to the next, each time with other random shifts. That changes the given tables of Seebeck coefficients and conductivities by 4% or less, with a coefficient's size taken as at least 86 μV/K and at most 500.", "The highest power factor is sought among the dopings of 10¹⁷ to 10²¹ per cm³ that give the coefficient the carriers' own sign, and leave the Fermi level within 0.5 eV of the gap. At 900 K it is still rising at one of those limits."]}, "run_times": {"this_property": ["r²SCAN+SOC single point with band energies, 3 runs (26 atoms, 24 k-points): from 48 s (bands at 40 k-points) to 3.2 min (bands at 111 k-points) on 16 vCPUs (Intel Xeon), summing to 5.1 min.", "r²SCAN+SOC single point with band energies, 8 runs (26 atoms, 24 k-points): from 2.9 min to 26 min (both of those: bands at 151 k-points) on 16 vCPUs (Intel Xeon), summing to 73 min.", "BoltzTraP2, band interpolation and Boltzmann transport, 3 runs (26 atoms, 27 bands): from 37 s (675 irreducible k-points) to 58 s (1,343 irreducible k-points) on 4 vCPUs (AMD EPYC), summing to 2.2 min.", "Together these used 21 vCPU-hours."]}}